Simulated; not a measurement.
{"formula": "La4PdPt3", "space_group": "Pmm2", "property": "electric field gradients and quadrupole couplings", "method": {"name": "r²SCAN", "program": "our DFT code", "known_error": "These runs use's own PAW data, which differ from the ground state's."}, "notes": ["The gradients are for atoms at rest. Vzz is the tensor's principal value of largest size. A coupling is the size of eQVzz/h, for the isotope's tabulated quadrupole moment Q (Stone, IAEA, INDC(NDS)-0833, 2021). A site's number counts its element's sites in the structure's order.", "Spin–orbit coupling is left out, which can move the gradients at and beside Pt. In our tests it moved some heavy elements' by next to nothing, and Bi's in Bi₂Se₃ by over half."], "caution": "Some of these results are doubtful; see the notes after them.", "structure": {"cell": {"a": 3.984, "b": 4.557, "c": 11.175}, "sites": [["La", "1a", 0, 0, 0], ["La", "1b", 0, 0.5, 0.2681], ["La", "1c", 0.5, 0, 0.4951], ["La", "1d", 0.5, 0.5, 0.767], ["Pd", "1a", 0, 0, 0.721], ["Pt", "1b", 0, 0.5, 0.5434], ["Pt", "1c", 0.5, 0, 0.2248], ["Pt", "1d", 0.5, 0.5, 0.0389]], "relaxed_in": "r²SCAN", "starting_structure": "a calculated one from the Alexandria database"}, "values": {"sites": {"La1": {"Vzz_1e21_V_per_m2": 4.78, "asymmetry": 0.11, "isotope": "139La", "quadrupole_coupling_size_MHz": 23.8, "highest_NQR_line_MHz": 5.1}, "La2": {"Vzz_1e21_V_per_m2": 2.97, "asymmetry": 0.03, "isotope": "139La", "quadrupole_coupling_size_MHz": 14.8, "highest_NQR_line_MHz": 3.17}, "La3": {"Vzz_1e21_V_per_m2": 3.31, "asymmetry": 0.24, "isotope": "139La", "quadrupole_coupling_size_MHz": 16.5, "highest_NQR_line_MHz": 3.51}, "La4": {"Vzz_1e21_V_per_m2": 1.56, "asymmetry": 0.81, "isotope": "139La", "quadrupole_coupling_size_MHz": 7.76, "highest_NQR_line_MHz": 1.55}, "Pd": {"Vzz_1e21_V_per_m2": 5.97, "asymmetry": 0.19, "isotope": "105Pd", "quadrupole_coupling_size_MHz": 95.3, "highest_NQR_line_MHz": 28.4}, "Pt1": {"Vzz_1e21_V_per_m2": 14.0, "asymmetry": 0.44, "Vzz_axis": "along a"}, "Pt2": {"Vzz_1e21_V_per_m2": 13.6, "asymmetry": 0.42, "Vzz_axis": "along a"}, "Pt3": {"Vzz_1e21_V_per_m2": 13.7, "asymmetry": 0.0, "Vzz_axis": "along a"}}}, "ground_state": {"method": "r²SCAN", "program": "our DFT code", "energy_above_hull_meV_per_atom": 0, "magnetic_order": "none"}, "notes_on_the_results": {"notes": ["By Löwdin's projections in our DFT code, Pt1's d orbitals hold 9.02 electrons, and dxy + dx²−y² − (dxz + dyz)/2 − dz² is −0.03, with z along the axis of Vzz; Pt2's d orbitals hold 9.01 electrons, and dxy + dx²−y² − (dxz + dyz)/2 − dz² is −0.03, with z along the axis of Vzz; Pt3's d orbitals hold 9.01 electrons, and dxy + dx²−y² − (dxz + dyz)/2 − dz² is −0.03, with z along the axis of Vzz. These counts move charge from anions to cations, so they compare only between sites with like neighbours, and to about 0.03 electron. A positive imbalance makes Vzz more positive, but uneven p orbitals, which aren't counted, often outweigh it.", "The gradient at Pd, Pt1, Pt2 and Pt3 is what is left of large parts that cancel. In our repeats of gradients over 0.3 × 10²¹ V/m² that passed our other checks, our DFT code's and VASP's sizes differed by over a quarter at 3 of 36 sites of Pd.", "At La1, La2, La3, La4 and Pd, a coarser mesh of k-points may change the gradient by up to a quarter, or by 0.04 × 10²¹ V/m² where it is small.", "We haven't compared a gradient at Pt1, Pt2 and Pt3 with measurement, so the known error doesn't cover it.", "Where the asymmetry is near 1, Vzz's sign and axis say little."]}, "run_times": {"this_property": ["Our DFT code, r²SCAN single point with electric field gradients (8 atoms, 1,950 k-points): 50 s on 16 vCPUs (Intel Xeon).", "Our DFT code, r²SCAN single point with electric field gradients on a coarser k-mesh as a check (8 atoms, 880 k-points): 1.9 min on 4 vCPUs (Intel Xeon).", "Our DFT code, r²SCAN single point (8 atoms, 432 k-points): 71 s on 4 vCPUs (AMD EPYC).", "Together these used 25 vCPU-minutes."]}}